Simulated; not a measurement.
{"series": "the step X–H → H in one of that atom's back bonds (X is the site's own atom), at the dangling bonds in a stack of Al₂O₃ on cation-terminated In₀.₅Ga₀.₅As(001)", "what_changes": "the site", "about": "These values are gathered from the members' own records, and the series may have further members that aren't given here. A pair of members is compared in the methods that have both. The methods disagree on it if two put it in opposite orders, each by more than any stated margin, and it's otherwise too close to tell if one is within that margin. Signs are counted likewise. A percentage is null where the mean size is within the margin. Agreement between methods doesn't show that they're right.", "quantities": [{"quantity": "the barrier from the start, in eV", "methods_and_checks": ["Plane-wave PAW DFT, with waves that fade out about a cutoff of 510 eV and end at 561, the one k-point (¼, ¼, ¼) and 0.01 eV of Gaussian smearing. A learned potential proposed each route, and r²SCAN and HSE06 each relaxed its ends and its elastic band, unless a member's note says otherwise. The other hybrids are single points on HSE06's path, and the other functionals on r²SCAN's. Each member has its own lowest route, so the partner atoms can differ, as well as what the series changes. A route has a start and an end. Each is this route's own local minimum, with the reactants or the products side by side, and their lowest form can lie well under it. Against 10 measured activation energies of H₂'s reaction with dangling bonds and of the H's loss, with zero-point terms, HSE06 was 0.35 eV off on average (16% of their size). That missed our marks, but beat predicting no change between like cases. The others' mean misses were: HISS 0.36 eV (17%), r²SCAN 0.39 eV (18%). At the Si and Ge of a channel, its barriers counted from H₂ in the gas were on average 0.33 eV too low (21%), and its energies to free an H atom 0.48 eV too high (18%). Some of the measured barriers count from H₂ dissolved in the oxide, which could move that first error by 0.1 eV (6%) either way. Those are all in Si, SiGe, SiC or SiO₂, and no other material's, passivant's or step's energy was checked. On Al₂O₃ on cation-terminated In₀.₅Ga₀.₅As(001): The disorder of so small a cell leaves a built-in field of about 0.5 V/nm in the film, in HSE06, which shifts its levels with depth."], "members": [{"member": "a dangling bond on Ga, backed by two As and one O, at H114, 0.5 Å into the In₀.₅Ga₀.₅As from interface 1, the upper cation-terminated (001) face of In₀.₅Ga₀.₅As under Al₂O₃", "note": "In HSE06 and r²SCAN H263 ends on As93 alone, and not midway in a bond.", "HSE06": 1.4, "HISS": 1.52, "r²SCAN": 1.33, "RPBE": 1.29}, {"member": "a dangling bond on Ga, backed by two As and one O, at H122, 0.5 Å into the In₀.₅Ga₀.₅As from interface 2, the lower cation-terminated (001) face of In₀.₅Ga₀.₅As under Al₂O₃", "note": "In HSE06 and r²SCAN H263 ends on As9 alone, and not midway in a bond.", "HSE06": 1.48, "HISS": 1.77, "r²SCAN": 1.59, "RPBE": 1.38}], "agreement": {"margin": 0.05, "all methods": {"on_each_member's_sign": {"agree": 2, "disagree": 0}, "on_each_pair's_order": {"agree": 1, "disagree": 0}}, "HISS against HSE06": {"on_each_member's_sign": {"agree": 2, "disagree": 0}, "on_each_pair's_order": {"agree": 1, "disagree": 0}, "mean_difference": 0.205, "mean_absolute_difference_as_percent_of_the_mean_size": 14.2, "mean_absolute_difference_in_changes_between_members_as_percent_of_their_mean_size": 212.5}, "r²SCAN against HSE06": {"on_each_member's_sign": {"agree": 2, "disagree": 0}, "on_each_pair's_order": {"agree": 1, "disagree": 0}, "mean_difference": 0.02, "mean_absolute_difference_as_percent_of_the_mean_size": 6.2, "mean_absolute_difference_in_changes_between_members_as_percent_of_their_mean_size": 225.0}, "RPBE against HSE06": {"on_each_member's_sign": {"agree": 2, "disagree": 0}, "on_each_pair's_order": {"agree": 1, "disagree": 0}, "mean_difference": -0.105, "mean_absolute_difference_as_percent_of_the_mean_size": 7.3, "mean_absolute_difference_in_changes_between_members_as_percent_of_their_mean_size": 12.5}}}, {"quantity": "the reverse barrier, in eV", "methods_and_checks": ["Plane-wave PAW DFT, with waves that fade out about a cutoff of 510 eV and end at 561, the one k-point (¼, ¼, ¼) and 0.01 eV of Gaussian smearing. A learned potential proposed each route, and r²SCAN and HSE06 each relaxed its ends and its elastic band, unless a member's note says otherwise. The other hybrids are single points on HSE06's path, and the other functionals on r²SCAN's. Each member has its own lowest route, so the partner atoms can differ, as well as what the series changes. A route has a start and an end. Each is this route's own local minimum, with the reactants or the products side by side, and their lowest form can lie well under it. Against 10 measured activation energies of H₂'s reaction with dangling bonds and of the H's loss, with zero-point terms, HSE06 was 0.35 eV off on average (16% of their size). That missed our marks, but beat predicting no change between like cases. The others' mean misses were: HISS 0.36 eV (17%), r²SCAN 0.39 eV (18%). At the Si and Ge of a channel, its barriers counted from H₂ in the gas were on average 0.33 eV too low (21%), and its energies to free an H atom 0.48 eV too high (18%). Some of the measured barriers count from H₂ dissolved in the oxide, which could move that first error by 0.1 eV (6%) either way. Those are all in Si, SiGe, SiC or SiO₂, and no other material's, passivant's or step's energy was checked. On Al₂O₃ on cation-terminated In₀.₅Ga₀.₅As(001): The disorder of so small a cell leaves a built-in field of about 0.5 V/nm in the film, in HSE06, which shifts its levels with depth."], "members": [{"member": "a dangling bond on Ga, backed by two As and one O, at H114, 0.5 Å into the In₀.₅Ga₀.₅As from interface 1, the upper cation-terminated (001) face of In₀.₅Ga₀.₅As under Al₂O₃", "note": "In HSE06 and r²SCAN H263 ends on As93 alone, and not midway in a bond.", "HSE06": 0.1, "HISS": 0.14, "r²SCAN": 0.05, "RPBE": 0.05}, {"member": "a dangling bond on Ga, backed by two As and one O, at H122, 0.5 Å into the In₀.₅Ga₀.₅As from interface 2, the lower cation-terminated (001) face of In₀.₅Ga₀.₅As under Al₂O₃", "note": "In HSE06 and r²SCAN H263 ends on As9 alone, and not midway in a bond.", "HSE06": 0.79, "HISS": 0.92, "r²SCAN": 0.91, "RPBE": 0.9}], "agreement": {"margin": 0.05, "all methods": {"on_each_member's_sign": {"agree": 1, "disagree": 0, "too_close_to_tell": 1}, "on_each_pair's_order": {"agree": 1, "disagree": 0}}, "HISS against HSE06": {"on_each_member's_sign": {"agree": 2, "disagree": 0}, "on_each_pair's_order": {"agree": 1, "disagree": 0}, "mean_difference": 0.085, "mean_absolute_difference_as_percent_of_the_mean_size": 19.1, "mean_absolute_difference_in_changes_between_members_as_percent_of_their_mean_size": 13.0}, "r²SCAN against HSE06": {"on_each_member's_sign": {"agree": 1, "disagree": 0, "too_close_to_tell": 1}, "on_each_pair's_order": {"agree": 1, "disagree": 0}, "mean_difference": 0.035, "mean_absolute_difference_as_percent_of_the_mean_size": 19.1, "mean_absolute_difference_in_changes_between_members_as_percent_of_their_mean_size": 24.6}, "RPBE against HSE06": {"on_each_member's_sign": {"agree": 1, "disagree": 0, "too_close_to_tell": 1}, "on_each_pair's_order": {"agree": 1, "disagree": 0}, "mean_difference": 0.03, "mean_absolute_difference_as_percent_of_the_mean_size": 18.0, "mean_absolute_difference_in_changes_between_members_as_percent_of_their_mean_size": 23.2}}}, {"quantity": "the reaction energy, in eV", "methods_and_checks": ["Plane-wave PAW DFT, with waves that fade out about a cutoff of 510 eV and end at 561, the one k-point (¼, ¼, ¼) and 0.01 eV of Gaussian smearing. A learned potential proposed each route, and r²SCAN and HSE06 each relaxed its ends and its elastic band, unless a member's note says otherwise. The other hybrids are single points on HSE06's path, and the other functionals on r²SCAN's. Each member has its own lowest route, so the partner atoms can differ, as well as what the series changes. A route has a start and an end. Each is this route's own local minimum, with the reactants or the products side by side, and their lowest form can lie well under it. Against 10 measured activation energies of H₂'s reaction with dangling bonds and of the H's loss, with zero-point terms, HSE06 was 0.35 eV off on average (16% of their size). That missed our marks, but beat predicting no change between like cases. The others' mean misses were: HISS 0.36 eV (17%), r²SCAN 0.39 eV (18%). At the Si and Ge of a channel, its barriers counted from H₂ in the gas were on average 0.33 eV too low (21%), and its energies to free an H atom 0.48 eV too high (18%). Some of the measured barriers count from H₂ dissolved in the oxide, which could move that first error by 0.1 eV (6%) either way. Those are all in Si, SiGe, SiC or SiO₂, and no other material's, passivant's or step's energy was checked. On Al₂O₃ on cation-terminated In₀.₅Ga₀.₅As(001): The disorder of so small a cell leaves a built-in field of about 0.5 V/nm in the film, in HSE06, which shifts its levels with depth."], "members": [{"member": "a dangling bond on Ga, backed by two As and one O, at H114, 0.5 Å into the In₀.₅Ga₀.₅As from interface 1, the upper cation-terminated (001) face of In₀.₅Ga₀.₅As under Al₂O₃", "note": "In HSE06 and r²SCAN H263 ends on As93 alone, and not midway in a bond.", "HSE06": 1.3, "HISS": 1.38, "r²SCAN": 1.29, "RPBE": 1.24}, {"member": "a dangling bond on Ga, backed by two As and one O, at H122, 0.5 Å into the In₀.₅Ga₀.₅As from interface 2, the lower cation-terminated (001) face of In₀.₅Ga₀.₅As under Al₂O₃", "note": "In HSE06 and r²SCAN H263 ends on As9 alone, and not midway in a bond.", "HSE06": 0.69, "HISS": 0.85, "r²SCAN": 0.68, "RPBE": 0.48}], "agreement": {"margin": 0.05, "all methods": {"on_each_member's_sign": {"agree": 2, "disagree": 0}, "on_each_pair's_order": {"agree": 1, "disagree": 0}}, "HISS against HSE06": {"on_each_member's_sign": {"agree": 2, "disagree": 0}, "on_each_pair's_order": {"agree": 1, "disagree": 0}, "mean_difference": 0.12, "mean_absolute_difference_as_percent_of_the_mean_size": 12.1, "mean_absolute_difference_in_changes_between_members_as_percent_of_their_mean_size": 13.1}, "r²SCAN against HSE06": {"on_each_member's_sign": {"agree": 2, "disagree": 0}, "on_each_pair's_order": {"agree": 1, "disagree": 0}, "mean_difference": -0.01, "mean_absolute_difference_as_percent_of_the_mean_size": 1.0, "mean_absolute_difference_in_changes_between_members_as_percent_of_their_mean_size": 0.0}, "RPBE against HSE06": {"on_each_member's_sign": {"agree": 2, "disagree": 0}, "on_each_pair's_order": {"agree": 1, "disagree": 0}, "mean_difference": -0.135, "mean_absolute_difference_as_percent_of_the_mean_size": 13.6, "mean_absolute_difference_in_changes_between_members_as_percent_of_their_mean_size": 24.6}}}, {"quantity": "the top's height over the separated reactants, with the site neutral, any molecule in the gas and any carrier at the band edge of In₀.₅Ga₀.₅As, in eV", "methods_and_checks": ["Plane-wave PAW DFT, with waves that fade out about a cutoff of 510 eV and end at 561, the one k-point (¼, ¼, ¼) and 0.01 eV of Gaussian smearing. A learned potential proposed each route, and r²SCAN and HSE06 each relaxed its ends and its elastic band, unless a member's note says otherwise. The other hybrids are single points on HSE06's path, and the other functionals on r²SCAN's. Each member has its own lowest route, so the partner atoms can differ, as well as what the series changes. A route has a start and an end. Each is this route's own local minimum, with the reactants or the products side by side, and their lowest form can lie well under it. Against 10 measured activation energies of H₂'s reaction with dangling bonds and of the H's loss, with zero-point terms, HSE06 was 0.35 eV off on average (16% of their size). That missed our marks, but beat predicting no change between like cases. The others' mean misses were: HISS 0.36 eV (17%), r²SCAN 0.39 eV (18%). At the Si and Ge of a channel, its barriers counted from H₂ in the gas were on average 0.33 eV too low (21%), and its energies to free an H atom 0.48 eV too high (18%). Some of the measured barriers count from H₂ dissolved in the oxide, which could move that first error by 0.1 eV (6%) either way. Those are all in Si, SiGe, SiC or SiO₂, and no other material's, passivant's or step's energy was checked. On Al₂O₃ on cation-terminated In₀.₅Ga₀.₅As(001): The disorder of so small a cell leaves a built-in field of about 0.5 V/nm in the film, in HSE06, which shifts its levels with depth."], "members": [{"member": "a dangling bond on Ga, backed by two As and one O, at H114, 0.5 Å into the In₀.₅Ga₀.₅As from interface 1, the upper cation-terminated (001) face of In₀.₅Ga₀.₅As under Al₂O₃", "note": "In HSE06 and r²SCAN H263 ends on As93 alone, and not midway in a bond.", "HSE06": 1.4, "HISS": 1.52, "r²SCAN": 1.33, "RPBE": 1.29}, {"member": "a dangling bond on Ga, backed by two As and one O, at H122, 0.5 Å into the In₀.₅Ga₀.₅As from interface 2, the lower cation-terminated (001) face of In₀.₅Ga₀.₅As under Al₂O₃", "note": "In HSE06 and r²SCAN H263 ends on As9 alone, and not midway in a bond.", "HSE06": 1.48, "HISS": 1.77, "r²SCAN": 1.59, "RPBE": 1.38}], "agreement": {"margin": 0.05, "all methods": {"on_each_member's_sign": {"agree": 2, "disagree": 0}, "on_each_pair's_order": {"agree": 1, "disagree": 0}}, "HISS against HSE06": {"on_each_member's_sign": {"agree": 2, "disagree": 0}, "on_each_pair's_order": {"agree": 1, "disagree": 0}, "mean_difference": 0.205, "mean_absolute_difference_as_percent_of_the_mean_size": 14.2, "mean_absolute_difference_in_changes_between_members_as_percent_of_their_mean_size": 212.5}, "r²SCAN against HSE06": {"on_each_member's_sign": {"agree": 2, "disagree": 0}, "on_each_pair's_order": {"agree": 1, "disagree": 0}, "mean_difference": 0.02, "mean_absolute_difference_as_percent_of_the_mean_size": 6.2, "mean_absolute_difference_in_changes_between_members_as_percent_of_their_mean_size": 225.0}, "RPBE against HSE06": {"on_each_member's_sign": {"agree": 2, "disagree": 0}, "on_each_pair's_order": {"agree": 1, "disagree": 0}, "mean_difference": -0.105, "mean_absolute_difference_as_percent_of_the_mean_size": 7.3, "mean_absolute_difference_in_changes_between_members_as_percent_of_their_mean_size": 12.5}}}]}